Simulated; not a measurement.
{"formula": "Ba2Au5Ge2", "space_group": "P4/mmm", "property": "Mössbauer parameters", "of": {"nucleus": "197Au"}, "method": {"name": "r²SCAN", "program": "dft", "known_error": "Those of linear gold(I) were 11 to 38% too small, and those of square-planar gold(III) up to 1.9 mm/s off, most of all where the measured one is near zero."}, "notes": ["Spin–orbit coupling is left out, which can move the gradients at and beside Au. In our tests it moved some heavy elements' by next to nothing, and Bi's in Bi₂Se₃ by over half.", "The line was fitted to shifts from −1.47 to +2.45 mm/s, so one outside that range may be further off."], "values": {"sites": {"Au1": {"isomer_shift_mm_per_s": null, "quadrupole_splitting_mm_per_s": -5.86, "Vzz_1e21_V_per_m2": -55.2, "asymmetry": 0, "Vzz_axis": "along c (towards a neighbouring Ge)"}, "Au2": {"isomer_shift_mm_per_s": null, "quadrupole_splitting_mm_per_s": -3.77, "Vzz_1e21_V_per_m2": -35.6, "asymmetry": 0.05, "Vzz_axis": "at right angles to c (towards a neighbouring Ge)"}}}, "structure": {"cell": {"a": 4.978, "c": 9.941}, "sites": [["Ba", "1a", 0, 0, 0], ["Ba", "1b", 0, 0, 0.5], ["Au", "1c", 0.5, 0.5, 0], ["Au", "4i", 0, 0.5, 0.2711], ["Ge", "2h", 0.5, 0.5, 0.2526]], "relaxed_in": "r²SCAN", "starting_structure": "a calculated one from the Alexandria database"}, "ground_state": {"method": "r²SCAN", "program": "dft", "energy_above_hull_meV_per_atom": 105, "magnetic_order": "none"}, "notes_on_the_results": {"notes": ["The parameters are for atoms at rest. Velocities are for the γ ray of 77.3 keV. The splitting has the sign of eQVzz, for the ground level's tabulated quadrupole moment Q of +547 mb (Stone, IAEA, INDC(NDS)-0833, 2021). A site's number counts its element's sites in the structure's order.", "At Au1 the isomer shift comes out as +5.71 mm/s.", "At Au2 the isomer shift comes out as +5.57 mm/s.", "By Löwdin's projections in the DFT code, Au1's d orbitals hold 9.69 electrons, and dxy + dx²−y² − (dxz + dyz)/2 − dz² is +0.12, with z along the axis of Vzz; Au2's d orbitals hold 9.68 electrons, and dxy + dx²−y² − (dxz + dyz)/2 − dz² is +0.13, with z along the axis of Vzz. These counts move charge from anions to cations, so they compare only between sites with like neighbours, and to about 0.03 electron. A positive imbalance makes Vzz more positive, but uneven p orbitals, which aren't counted, often outweigh it.", "The isomer shift is against a source in Pt, from the density at the nucleus by a straight line that is fitted to the measured shifts of 12 sites. It misses those by nearly a fifth of their range, so the shift isn't given as a value."]}, "run_times": {"this_property": ["r²SCAN single point with electric field gradients (9 atoms, 1,620 k-points): 78 s on 4 vCPUs (Intel Xeon).", "r²SCAN single point with electric field gradients on a coarser k-mesh as a check (9 atoms, 810 k-points): 37 s on 4 vCPUs (Intel Xeon).", "r²SCAN single point (9 atoms, 384 k-points): 50 s on 4 vCPUs (Intel Xeon).", "Together these used 11 vCPU-minutes."]}}